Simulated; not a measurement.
{"property": "binding of a point defect to a dislocation", "host": "C", "host_structure": "diamond-cubic", "dislocation": "perfect 60° dislocation", "burgers_vector": "1/2⟨110⟩, 2.52 Å long", "line": "⟨110⟩", "glide_plane": "{111}", "form": "glide set, with a 5/7 ring and its core atoms paired along the line (rings as seen along the line)", "defect": "interstitial N", "series": ["Interstitials at the perfect 60° dislocation (glide set) in diamond, by defect", "Interstitial N at the dislocations of diamond, by dislocation", "Interstitial N at the perfect 60° dislocation (glide set) in diamond-cubic elements, by host"], "definition": "The defect's energy in the perfect crystal less that at its best place found at the core, each over the same cell without it, so that a positive value means attraction. The defect is defined by the atoms added and removed, and may take any shape. The main value has the Fermi level at the middle of each method's own gap, and on each side the charge that HSE06 makes stable there, among those found. The cores' own bands keep their filling.", "cell": "A periodic cell of 576 atoms, 10.1 Å long along the line, has two straight dislocations of opposite sign. Each lies 12 Å from the nearest other, and the cell was strained to cancel its mean stress, except along the line. They were begun undissociated, and the cell is too small for widely split partials. One dislocation takes the defect.", "method": "Plane-wave PAW DFT in our DFT code, at 0 K, with no vibrations or spin–orbit coupling. Every run has a cutoff of 330 eV (the middle of its fade, and below the program's default for many elements) and Gaussian smearing of 0.01 eV. r²SCAN relaxed the structures, at its own lattice. The values in HSE06 and a dielectric-dependent r²SCAN hybrid (17.3% exact exchange, which is 1/ε∞ in r²SCAN) are single points on those. Each supercell's energy follows our DFT code's search for lower electronic states, magnetic ones included. The reference is a perfect supercell of 576 atoms with the same length along the line. Forces are under 0.02 eV/Å, at the k-point (¼, ¼, ¼). Charged cells have Kumagai and Oba's correction, with r²SCAN's static permittivity (a mean of 5.8), and the two cells are aligned by the potential at the atoms farthest from the cores. A charge counts only where our own test finds its carriers bound to the defect, and not spread through the cell or along a core. A carrier that only a hybrid's own relaxation would trap is missed.", "search": "At the core the learned potential PET-MAD made 96 relaxations, from unlike hollows and other places and from random leaps. At each charge of the main search another learned potential relaxed 76 starts. In 120 more in all, the interstitial had changed places with a near atom. DFT relaxed 10 structures: the lowest of those, and at other charges its own lowest. The perfect crystal was searched likewise, with 3 in DFT.", "known_errors": "This kind of calculation missed its small check against measurements. In Si, r²SCAN binds neutral O 44% and neutral B 90% more strongly than measured, and neutral Au 53% more weakly, though measurements average over sites. A weaker check of sites, mostly against images of nitride alloys, passed with 9 of 10: in eight cases in GaN, AlN and diamond (four from one experiment) r²SCAN puts the solute on the observed side of the core, as its size alone would, and in GaN it picks the dislocation that gathers more Al, but not the one that gathers more Mg. Binding energies in other hosts, and the charge levels, are unchecked. In 15 repeats, a cell with 1.8 times the atoms changed r²SCAN's binding by 0.025 eV (3%) on average, and by up to 0.08 eV (20%) for a charged dopant in GaAs. In 5, a longer line changed it by 0.016 eV (1%) on average. In 29 random cases, two searches from different seeds, one twice as wide and neither with exchanges of atoms, gave main values within 0.05 eV in 25. For a vacancy and an interstitial in SiC they differed by 0.6 and 0.7 eV (19 and 66%). In 6 cases the energy at some charge differed by over 0.1 eV, so the other charges and the levels are less sure. On 67 bindings in 14 semiconductors, r²SCAN in VASP differed by 0.024 eV (2%) on average, and at most by 0.18 eV (43%), for Cu in InP. That leaves out five in which VASP ended in another spin state, and those in which it gave no value. In 58 tests of r²SCAN, PBEsol and RPBE on small cells, these settings gave forces within 0.5% of those at 600 eV with the default cores.", "charge": {"at_the_core": -1, "in_the_perfect_crystal": 0}, "binding_energy_eV": {"r²SCAN": 7.16, "HSE06": 7.02, "dielectric-dependent r²SCAN hybrid": 7.11}, "agreement": "All find attraction. They span 0.14 eV, or 2% of their mean size.", "by_charge": {"+1": {"r²SCAN at the core": "3 C at 1.37–1.47 Å, 0.0 μB", "r²SCAN in the perfect crystal": "3 C at 1.26–1.40 Å, 0.0 μB", "binding_eV": {"r²SCAN": 6.6, "HSE06": 6.51}}, "0": {"r²SCAN at the core": "2 C at 1.33–1.34 Å, 1.0 μB", "r²SCAN in the perfect crystal": "3 C at 1.27–1.38 Å, 1.0 μB", "binding_eV": {"r²SCAN": 6.71, "HSE06": 6.65}}, "−1": {"r²SCAN at the core": "2 C at 1.31–1.32 Å, 0.0 μB", "r²SCAN in the perfect crystal": "3 C at 1.27–1.38 Å, 0.0 μB", "binding_eV": {"r²SCAN": 8.43, "HSE06": 8.38}}}, "charge_levels": {"about": "Transitions between the charges that count, in eV above the perfect crystal's valence edge, so with no shallow, hydrogen-like ones. HSE06 has only the charges that r²SCAN makes stable, or nearly so, in or near its gap, at the core or in the crystal. The core's are given only within the window in which the clean core stays neutral, as judged by the clean array's bands and by opening a bond to trap two carriers. Here it's narrowed by a deeper trap, which separate runs found by relaxing a guest's charged form without the guest.", "r²SCAN": {"crystal's_gap": 4.38, "in_the_perfect_crystal": {"+1/0": 0.21, "0/−1": 3.47}, "window": [0.06, 3.38], "at_the_core": {"+1/0": 0.11, "0/−1": 1.74}, "binding_eV_with_the_Fermi_level_at_the_window's_ends": [6.6, 8.35]}, "HSE06": {"crystal's_gap": 5.29, "in_the_perfect_crystal": {"+1/0": 0.69, "0/−1": 4.01}, "window": [0.05, 4.2], "at_the_core": {"+1/0": 0.54, "0/−1": 2.28}, "binding_eV_with_the_Fermi_level_at_the_window's_ends": [6.51, 8.38]}}, "by_place": {"about": "r²SCAN's binding at each unlike place that it relaxed, with the charge −1 there and in the perfect crystal.", "columns": ["x from the core's middle (Å)", "y", "the clean site's volume (% over the crystal's)", "nearest atoms", "binding (eV)"], "rows": [[0.2, -1.0, 11.4, "2 C at 1.31–1.32 Å", 8.43], [-0.1, 0.7, 2.4, "3 C at 1.35–1.46 Å", 7.21], [-0.8, 1.1, 2.0, "3 C at 1.36–1.43 Å", 7.03], [0.4, -1.3, 11.0, "3 C at 1.34–1.42 Å", 6.7]]}, "structures_in_r²SCAN": {"about": "Of the main states. Atoms are given in Å from the guest, with z along the line, and at the core y normal to {111}. The crystal's nearest neighbours are 1.54 Å apart. An interstitial's clean site is the six nearest atoms of the clean cell. A Löwdin charge depends on its basis, and suits only a comparison of the two places.", "clean_core": {"period_ang": 5.03, "in_5.03_ang_of_line": {"rings_of_3_4_5_or_7_atoms": {"5": 5, "7": 6}, "atoms_without_their_four_usual_neighbours": {}}, "shortest_and_longest_bonds_ang": {"C–C": [1.45, 1.84]}, "least_and_greatest_bond_angle_deg": [93, 139]}, "at_the_core": {"ang_from_the_core's_middle": 1.0, "side": "away from the extra half-plane (stretched)", "clean_site's_Voronoi_volume_percent_over_the_crystal's": 11.4, "electron's_potential_energy_at_the_clean_site_over_the_far_atoms'_eV": -0.33, "nearest_atoms": "2 C at 1.31–1.32 Å", "host_atoms_that_moved_over_0.3_bonds": 0, "Lowdin_charge_e": -0.52, "moment_added_to_the_cell_muB": 0.0, "charge_correction_eV": 0.21, "atoms": ["N 0.00 0.00 0.00", "C 1.30 -0.14 0.10", "C -1.04 -0.80 -0.09", "C 1.54 1.40 0.16", "C -1.77 -0.28 1.12", "C -1.74 -0.30 -1.42", "C -0.73 2.07 0.64", "C 1.84 -0.78 -1.17", "C -0.65 2.01 -1.03", "C 0.84 1.94 -1.07", "C 1.82 -0.78 1.38", "C -0.77 -2.38 -0.05", "C 0.75 1.97 1.36", "C -1.97 1.30 0.98", "C 1.05 -0.20 -2.39", "C -0.81 -0.73 2.41", "C -1.91 1.26 -1.45"]}, "in_the_perfect_crystal": {"nearest_atoms": "3 C at 1.27–1.38 Å", "host_atoms_that_moved_over_0.3_bonds": 1, "Lowdin_charge_e": -0.24, "moment_added_to_the_cell_muB": 1.0, "guest's_Hirshfeld_moment_muB": 0.06, "relaxation_volume_from_the_cell's_pressure_ang3": 10.1, "atoms": ["N 0.00 0.00 0.00", "C -1.04 0.73 0.00", "C 0.39 -0.27 -1.30", "C 0.39 -0.27 1.30", "C 0.26 -1.76 -1.30", "C 0.26 -1.76 1.30", "C 1.75 0.34 -1.30", "C 1.75 0.34 1.30", "C -0.68 2.10 0.00", "C -2.21 -0.06 0.00", "C 0.97 -2.25 0.00", "C 2.44 -0.16 0.00", "C -0.52 0.37 -2.46", "C -0.52 0.37 2.46", "C 0.87 2.41 0.00", "C -1.98 -1.62 0.00"]}}, "run_times": ["r²SCAN relaxation of the host alone in the dipole's cell, with a search for lower electronic states, in our DFT code (576 atoms): 324 s on 8 vCPUs (AMD EPYC).", "a search of a defect's sites and shapes, with the learned potential PET-MAD, 2 runs (576 atoms): 693 to 976 s each on 16 vCPUs (AMD EPYC).", "r²SCAN relaxation of the defect in the dipole's cell, with a search for lower electronic states, in our DFT code, 10 runs (577 atoms): 15 to 49 s each on one H100.", "relaxations with a learned potential, and not DFT, 16 runs (577 atoms): 8 to 45 s each on one shared H100.", "r²SCAN relaxation of the host after the guest has left, in the dipole's cell, with a search for lower electronic states, in our DFT code, 2 runs (576 atoms): 15 s each on one H100.", "HSE06 single point of the defect in the dipole's cell, with a search for lower electronic states, in our DFT code, 3 runs (577 atoms): 23 to 24 s each on one H100.", "HSE06 single point of the host alone in the dipole's cell, with a search for lower electronic states, in our DFT code (576 atoms): 25 s on one H200.", "r²SCAN relaxation of carriers that the clean core traps, in the dipole's cell, with a search for lower electronic states, in our DFT code, 2 runs (576 atoms): 323 to 1,879 s each on 8 vCPUs (AMD EPYC).", "dielectric-dependent r²SCAN hybrid single point of the defect in the dipole's cell, with a search for lower electronic states, in our DFT code (577 atoms): 28 s on one H100.", "dielectric-dependent r²SCAN hybrid single point of the host alone in the dipole's cell, with a search for lower electronic states, in our DFT code (576 atoms): 32 s on one H200.", "r²SCAN relaxation of the host alone in the perfect supercell, with a search for lower electronic states, in our DFT code (576 atoms): 261 s on 8 vCPUs (AMD EPYC).", "r²SCAN relaxation of the defect in the perfect supercell, with a search for lower electronic states, in our DFT code, 3 runs (577 atoms): 14 to 19 s each on one H100.", "HSE06 single point of the defect in the perfect supercell, with a search for lower electronic states, in our DFT code, 3 runs (577 atoms): 22 to 24 s each on one H100.", "HSE06 single point of the host alone in the perfect supercell, with a search for lower electronic states, in our DFT code (576 atoms): 25 s on one H200.", "dielectric-dependent r²SCAN hybrid single point of the defect in the perfect supercell, with a search for lower electronic states, in our DFT code (577 atoms): 26 s on one H100.", "dielectric-dependent r²SCAN hybrid single point of the host alone in the perfect supercell, with a search for lower electronic states, in our DFT code (576 atoms): 42 s on one H200."]}